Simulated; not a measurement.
{"formula": "GaS", "space_group": "R-3m", "property": "point defect", "of": {"defect": "P on S's site"}, "method": {"name": "r²SCAN+rVV10 supercell at one k-point, searched from several starting structures in PBEsol, corrected for its size, and set against HSE06's band edges", "program": "VASP 6.6.1, with our DFT code for the band edges and the permittivity, and pydefect 0.10.1 for the correction", "known_error": "Twenty-four acceptors' levels were 0.26 eV from measured ones on average, and mostly too deep; formation energies were 0.5 eV off for Schottky and Frenkel pairs, nearly all in halides, and a like calculation of neutral oxygen vacancies was 0.8 eV off."}, "notes": ["Charges from +1 to −1 were calculated, in a supercell of 48 atoms whose images lie 10.8 Å apart. There, at one mean-value k-point, away from Γ, VASP relaxed six defect structures with PBEsol, and then, with r²SCAN+rVV10, the best at each charge that the defect held. A relaxation stops, often at its first step in the second functional, once it is predicted to gain under 4 meV more in the first or 8 meV in the second, and that gain is counted. One that runs out of steps may have up to 50 meV left. The size correction (after Kumagai and Oba) uses a static permittivity of 5.4 to 9.5 by axis.", "The remaining notes are on the crystal's structure and ground state.", "A real form can lie above another if it is made at high pressure or temperature. DFT can also misrank two forms, as r²SCAN puts rutile above anatase, and hcp Co above bcc.", "The gap in r²SCAN+rVV10 is typically 20 to 30% too narrow, by our tests."], "caution": "Some of these results are doubtful; see the notes after them.", "values": {"host_band_gap_eV": 2.42, "stable_charges": [0, -1], "transition_levels": [{"charges": "0/-1", "above_valence_band_eV": 0.39, "below_conduction_band_eV": 2.03}], "formation_energy_with_fermi_level_at_valence_band_top_eV": {"0": 1.63, "-1": 2.02}, "formation_energy_with_fermi_level_in_mid_gap_eV": 0.81, "growth_for_these_energies": {"favours_the_defect": "most", "chemical_potentials_from_elements_at_0_K_eV": {"P": -0.49, "S": -1.0}, "in_equilibrium_with": ["solid GaP from the Materials Project"]}, "unpaired_electrons": {"0": 1, "-1": 0}}, "structure": {"cell": {"a": 3.588, "c": 23.256}, "sites": [["Ga", "6c", 0, 0, 0.0523], ["S", "6c", 0, 0, 0.2351]], "relaxed_in": "r²SCAN+rVV10", "starting_structure": "a calculated one from the Materials Project"}, "ground_state": {"method": "r²SCAN+rVV10", "program": "our DFT code", "energy_above_hull_meV_per_atom": 6, "magnetic_order": "none"}, "notes_on_the_results": {"notes": ["Aligned by the mean electrostatic potential, HSE06's valence-band top lies 0.29 eV below r²SCAN+rVV10's, and its conduction-band bottom 0.18 eV above r²SCAN+rVV10's, whose gap is 1.95 eV with the supercell's settings. Unless it is said below, a deep level stays put while those edges move, so its depth changes by that edge's shift.", "At a charge of 0 the hole has a wide orbital made of the band's own states, so that hole's energy is counted from the valence-band top, and moves with it from r²SCAN to HSE06.", "At a charge of −1, it has 3 Ga at 2.31 Å, where S had 3 Ga at 2.33 Å. At a charge of 0, with one unpaired electron, it has 3 Ga at 2.30 Å, where S had 3 Ga at 2.33 Å.", "The following capture's numbers are only for information, and aren't settled, since a carrier has a wide orbital, which so small a cell confines. At a charge of 0 the defect can capture an electron from the conduction-band bottom, which frees 2.03 eV. The atoms then move, by 1.5 amu^½ Å in mass-weighted distance, and give 0.16 eV to phonons, so the emission peaks at 1.87 eV. Of that relaxation, 0.07 eV is the correction for the cell's size, mostly for the ions' polarisation beyond it. The motion and its forces are only those within the cell. By the forces that set off that motion, the phonons' mean energy is 30 meV, and so the Huang–Rhys factor is 5.3. That makes the band 0.16 eV wide at half its height in the cold, and 0.23 eV at 300 K. The two states' parabolas cross 5.5 eV up, which is the classical barrier to capture without light. Any error in HSE06's gap passes into these energies.", "With the Fermi level at the valence-band top, the formation energy is 1.72 eV at a charge of +1. By these runs that charge is never stable, and in a larger cell the defect may not keep it.", "With the Fermi level less than 0.40 eV below the conduction-band bottom its energy is below zero, so it would form until it had pushed the Fermi level back.", "Only the nearest neighbours are listed, so longer bonds may be left out. HSE06 often makes so wide a gap too narrow, by a few tenths of an eV or, in the widest, by over 2 eV, so levels may lie further from one edge or both than is given, and one just inside the true gap may be missed. The edges' error also passes into the formation energies of charged states, and of those with a shallow or localised carrier.", "The remaining notes are on the crystal's structure and ground state.", "The crystal lies 6 meV per atom above another structure of this formula, a measured one (COD 9008966) in space group P6_3/mmc."]}, "run_times": {"this_property": ["Our DFT code, r²SCAN single point, 2 runs (4 atoms): 3 s (100 k-points) and 9 s (512 k-points) on 4 vCPUs (Intel Xeon).", "Our DFT code, r²SCAN single point with band energies, 3 runs (4 atoms): from 3 s (100 k-points, bands at 25 k-points) to 5 s (100 k-points, bands at 94 k-points) on 4 vCPUs, summing to 11 s.", "Our DFT code, HSE06 single point with band energies (4 atoms, 100 k-points, bands at 2 k-points): 8 s on 16 vCPUs (AMD EPYC).", "Our DFT code, r²SCAN DFPT Γ-point phonons, permittivity and Born charges with their ground state (4 atoms, 242 k-points, 512-point k-mesh for the density and further k-points of its own for the field's response): 44 s on 4 vCPUs (Intel Xeon 6975P-C).", "pydefect, finite-size charge corrections, 8 runs: 3 s each on 4 vCPUs, summing to 24 s.", "Its runs, timed or not, include those on the perfect crystal, and any on an element, but not those behind its hull of competing phases."]}}